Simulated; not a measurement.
{"formula": "Nb2VRu9", "space_group": "P4/mmm", "property": "electric field gradients and quadrupole couplings", "method": {"name": "r²SCAN", "program": "dft", "known_error": "In our tests on 74 crystals, 83 quadrupole couplings of various elements lay typically 10% from the measured ones, and within 25% four times in five, though small ones can be far off."}, "notes": ["The gradients are for atoms at rest. Vzz is the tensor's principal value of largest size. A coupling is the size of eQVzz/h, for the isotope's tabulated quadrupole moment Q (Stone, IAEA, INDC(NDS)-0833, 2021). A site's number counts its element's sites in the structure's order."], "caution": "Some of these results are doubtful; see the notes after them.", "values": {"sites": {"Nb": {"Vzz_1e21_V_per_m2": -0.36, "asymmetry": 0.0, "Vzz_axis": "along c", "isotope": "93Nb", "quadrupole_coupling_size_MHz": 2.77, "highest_NQR_line_MHz": 0.462}, "V": {"Vzz_1e21_V_per_m2": null}, "Ru1": {"Vzz_1e21_V_per_m2": 2.68, "asymmetry": 0.0, "isotope": "101Ru", "quadrupole_coupling_size_MHz": 29.8, "highest_NQR_line_MHz": 8.95}, "Ru2": {"Vzz_1e21_V_per_m2": -0.97, "asymmetry": 0.59, "isotope": "101Ru", "quadrupole_coupling_size_MHz": 10.7, "highest_NQR_line_MHz": 3.04}, "Ru3": {"Vzz_1e21_V_per_m2": -2.84, "asymmetry": 0.0, "isotope": "101Ru", "quadrupole_coupling_size_MHz": 31.5, "highest_NQR_line_MHz": 9.46}, "Ru4": {"Vzz_1e21_V_per_m2": null}}}, "structure": {"cell": {"a": 3.841, "c": 11.517}, "sites": [["Nb", "2g", 0, 0, 0.332], ["V", "1a", 0, 0, 0], ["Ru", "1c", 0.5, 0.5, 0], ["Ru", "2e", 0, 0.5, 0.5], ["Ru", "2h", 0.5, 0.5, 0.33], ["Ru", "4i", 0, 0.5, 0.158]], "relaxed_in": "r²SCAN", "starting_structure": "a calculated one from the Alexandria database"}, "ground_state": {"method": "r²SCAN", "program": "dft", "energy_above_hull_meV_per_atom": 81, "magnetic_order": "none"}, "notes_on_the_results": {"notes": ["In 10²¹ V/m², Vzz comes out as +0.22 (asymmetry 0.00) at V and −0.69 (asymmetry 0.71) at Ru4. That isn't given as a value, since it changes much with the k-points.", "By Löwdin's projections, Nb's d orbitals hold 4.17 electrons, and dxy + dx²−y² − (dxz + dyz)/2 − dz² is 0.00, with z along the axis of Vzz. These counts move charge from anions to cations, so they compare only between sites with like neighbours, and to about 0.03 electron. A positive imbalance makes Vzz more positive, but uneven p orbitals, which aren't counted, often outweigh it.", "At Ru1, Ru2 and Ru3, a coarser mesh of k-points may change the gradient by up to a quarter, or by 0.04 × 10²¹ V/m² where it is small."]}, "run_times": {"this_property": ["r²SCAN single point with electric field gradients (12 atoms, 1,152 k-points): 23 s on 16 vCPUs (Intel Xeon).", "r²SCAN single point with electric field gradients (12 atoms, 486 k-points): 38 s on 4 vCPUs (Intel Xeon).", "r²SCAN single point (12 atoms, 486 k-points): 46 s on 4 vCPUs (Intel Xeon).", "Together these used 12 vCPU-minutes."]}}